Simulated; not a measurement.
{"formula": "Fr2AgScF6", "space_group": "Fm-3m", "property": "spin–orbit splittings at the band edges", "method": {"name": "r²SCAN with spin–orbit coupling", "program": "dft", "known_error": "In our tests on 11 semiconductors with no atom heavier than tellurium, r²SCAN's split-off energies were typically 5% under the measured ones (in Carrier and Wei, arXiv:cond-mat/0403409), while its gaps are usually too narrow, and its spin splittings have had only one test against measurement (Sakano et al., arXiv:1205.3005)."}, "notes": ["The bands, and so the gap, were made self-consistent with spin–orbit coupling, with no atom moved.", "The crystal has an inversion, which with time reversal keeps every level twofold, so no band's spins are split.", "The remaining notes are on the crystal's structure and ground state.", "Nearly all the compounds of Fr from which the hull is built are copies of like elements' compounds, so a missing competing phase is likelier than usual.", "r²SCAN puts Cu's and Ag's filled d levels too high, so such a compound's gap is typically 1 to 2 eV too narrow, and can close."], "structure": {"cell": {"a": 9.065}, "sites": [["Fr", "8c", 0.25, 0.25, 0.25], ["Ag", "4a", 0, 0, 0], ["Sc", "4b", 0.5, 0.5, 0.5], ["F", "24e", 0.2761, 0, 0]], "relaxed_in": "r²SCAN", "starting_structure": "a guess, made by putting other elements into another crystal's structure, with its cell estimated from like compounds, by learned potentials and a fit to DFT's volumes"}, "values": {"r²SCAN_gap_without_the_coupling_eV": 4.11, "r²SCAN_gap_with_the_coupling_eV": 4.04, "valence_top_at": "L", "conduction_bottom_at": "Γ", "valence_spin_splitting_meV": 0, "valence_spin_splitting_coefficient_α_eV_Å": 0, "conduction_spin_splitting_meV": 0, "conduction_spin_splitting_coefficient_α_eV_Å": 0}, "ground_state": {"method": "r²SCAN", "program": "dft", "energy_above_hull_meV_per_atom": 0, "magnetic_order": "none"}, "notes_on_the_results": {"notes": ["Without the coupling, neither edge is a threefold level that lies clear of the other bands, so no split-off energy is given."]}, "run_times": {"this_property": ["r²SCAN+SOC single point with band energies (10 atoms, 4×4×4 k-mesh, with a search for the band edges over many further k-points): 69 s on 16 vCPUs (Intel Xeon)."]}}